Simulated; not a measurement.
{"formula": "EuVO4", "space_group": "I4_1/amd", "property": "a calculation that gave no result", "of": "the paramagnet's gap, local moments and mass enhancement, from its d electrons' repulsion", "method": {"name": "DFT+DMFT, starting from the crystal as relaxed in r²SCAN", "program": "Quantum ESPRESSO 7.5", "settings": {"double_counting": "following", "kelvin": 600, "anion_u": true}, "in_general": "Dynamical mean-field theory solves open d shells' density–density repulsion by quantum Monte Carlo, without magnetic order, spin–orbit coupling or correlations between atoms. It starts from DFT, with a fixed U lowering anions' p levels. U is from linear response (±0.5 eV), and J 70% of the atom's. Gaps are mostly within 1 eV of measurement (Fe₂O₃'s is nearly doubled), γ within about threefold. Some Mott insulators stay metallic. Its bands are r²SCAN's, or PBEsol's if that loop fails, lets a d count run away or loses a high spin. In our tests its gaps on r²SCAN's and PBEsol's bands differed by up to about 0.8 eV, either way. On r²SCAN's its γ was lower in 9 of 10 metals, typically by 15%, and so further below measurement in 8. On r²SCAN's bands over a third of the high-spin oxides of Mn, Fe and Co didn't settle, and so got no values. On PBEsol's, the fluoride MnF₂'s gap is 2 to 4 eV too narrow. Quantum ESPRESSO gives the bands and U. TRIQS gives the orbitals and lattice sums, and w2dynamics the Monte Carlo, which TRIQS repeats. Our own scripts run the loop, fit the self-energy, and derive gaps, masses and γ."}, "notes": ["Its times may leave out other runs that it had begun."], "structure": {"origin_choice": 2, "cell": {"a": 7.247, "c": 6.36}, "sites": [["Eu", "4a", 0, 0.75, 0.125], ["V", "4b", 0, 0.25, 0.375], ["O", "16h", 0, 0.0685, 0.2036]], "relaxed_in": "r²SCAN", "starting_structure": "a calculated one from the Materials Project"}, "notes_on_the_results": {"notes": ["In PBEsol without spin, the d shell of V has under 0.25 states in the nearest 1.5 eV of the filled bands or of the empty ones. That is this method's cut-off, so it finds no open shell to correlate. Eu is taken as trivalent, as its moment in the ground state suggests, and Sm's pseudopotential, which has no 4f levels, stands in for it."]}, "run_times": {"this_calculation": ["Quantum ESPRESSO, PBEsol ground state with its orbital projections (12 atoms): 16 s on 16 vCPUs (AMD EPYC)."]}}